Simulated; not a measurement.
{"material": "amorphous Al₁O₁.₂₉N₀.₁₄ on monolayer MoTe₂", "family": "amorphous insulators on monolayer channels", "design": {"channel": "MoTe2", "host": "Al", "guest": null, "share": 0.5, "nitrogen": 0.1}, "what": "one periodic stack of amorphous Al₁O₁.₂₉N₀.₁₄ and monolayer MoTe₂, with two interfaces", "formula": "Al71Mo12H8N11O94Te24", "method": "A stack is periodic, with one perfect trigonal prismatic sheet of 12 formula units between the two faces of a film of the insulator. The film was melted and quenched alone by the learned potential PET-MAD, with every mass set to 25 u, and four hydrogens on each face, which extra anions balance (two H₂O in an oxide). Restraints kept it within 21 Å, the anions apart, and each hydrogen on an anion near its face. That potential, with D3's dispersion, laid the sheet on the film and set the stack's height. Then r²SCAN+rVV10 relaxed its atoms for up to about eight steps at Γ, and r²SCAN at one other k-point lined up the sheet and the film's middle by the potentials at their atoms. The insulator's edges are medians over 6 cells of the glass alone, which PET-MAD quenched and r²SCAN relaxed. They are from PBE0 with 1/ε∞ of exact exchange, in one snapshot of PET-MAD's zero-point and 300 K vibrations. The sheet is cut from the 2H crystal, as r²SCAN+rVV10 relaxes that. Its edges are the free sheet's in HSE06, each moved as spin–orbit coupling moves r²SCAN's. The code is our DFT code, but for the crystal, the spin–orbit shifts and the glass's ε∞, which are VASP's.", "check_against_measurements": {"summary": "This method failed its check, against 20 barriers for holes by photoemission on MoS₂ and WS₂ of one or more layers. A change of insulator was 1.31 eV off (root mean square), where 0.5 was allowed and predicting no change gives 1.28. The values were 1.0 eV off, and the worst, one each of TiO₂ and ZnO, 2.5 eV. Three changes of channel on silica were 0.95 eV off, against 0.57. Six conduction edges by internal photoemission were from 0.4 eV too low to 1.4 eV too high. These figures are from before hydrogen was tethered to the anions in the melt. The channel's gap, which the barrier for electrons subtracts, is unchecked, as are the density, the permittivity and the bonds.", "properties": {}}, "caveats": ["The barriers rest on the dipoles of the film's faces, which the potential and the assumed amount of hydrogen set, and the standard errors leave that out. The potential feels no long-range field, and nothing keeps a film unpolarised. So a stack's barriers are for the film's middle, between faces whose own can differ by 2 eV. An insulator that is grown on a sheet may meet it quite differently, and its screening of the sheet's gap isn't included.", "A stack has a gap if r²SCAN gives it over 0.3 eV at its one k-point. The others are averaged in, and the mean is unsound if they are the majority.", "By our own rule, a cell is partly crystallised if its cations' strongest Bragg peak is over half a perfect crystal's. Glassy ones have 0.15 to 0.4 of it, and some lie between.", "The hybrid's gaps of these glasses can miss those of real films by about 2 eV either way. Silica's is 9.9 eV against a measured 8.9 (Afanas'ev and Stesmans, 2000).", "The quick quench leaves defects in some films, such as molecules of water, or silicon with under four anions."], "this_stack": {"electron_barrier_ev": 1.416, "hole_barrier_ev": 3.693, "r2scan_gap_at_one_k_point_ev": 1.488}, "mean_of_all_stacks": {"electron_barrier_ev": 1.384, "hole_barrier_ev": 3.723, "percent_with_a_gap": 100.0}, "partly_crystallised": false, "strongest_bragg_peak_of_the_cations": 0.191, "closest_pair_across_without_hydrogen": {"atoms": "Te–O", "angstrom": 2.84}, "hydrogens_on_no_anion": 0, "quench_ps": 14.7, "structure_from_learned_potential": {"lattice_angstrom": [[12.271, 0.0, 0.0], [-6.135, 10.627, 0.0], [0.0, 0.0, 25.745]], "sites_fractional": [["Mo", 0.1337, 0.6499, 0.0766], ["Te", 0.8006, 0.3176, 0.0055], ["Te", 0.8016, 0.3173, 0.1445], ["Mo", 0.3009, 0.9828, 0.0763], ["Te", 0.9675, 0.6501, 0.0059], ["Te", 0.9663, 0.6494, 0.1462], ["Mo", 0.1358, 0.1511, 0.0758], ["Te", 0.8002, 0.8156, 0.0062], ["Te", 0.7998, 0.8157, 0.1447], ["Mo", 0.298, 0.4824, 0.0783], ["Te", 0.9683, 0.1502, 0.0055], ["Te", 0.9682, 0.1527, 0.1438], ["Mo", 0.4673, 0.8182, 0.0779], ["Te", 0.1356, 0.4848, 0.0062], ["Te", 0.131, 0.483, 0.1469], ["Mo", 0.4683, 0.3186, 0.0768], ["Te", 0.1345, 0.9833, 0.0062], ["Te", 0.1335, 0.9823, 0.1451], ["Mo", 0.6333, 0.6495, 0.0764], ["Te", 0.3022, 0.3195, 0.0071], ["Te", 0.3007, 0.316, 0.1472], ["Mo", 0.8008, 0.9832, 0.0752], ["Te", 0.4631, 0.6493, 0.0099], ["Te", 0.4676, 0.6499, 0.1473], ["Mo", 0.635, 0.1495, 0.0754], ["Te", 0.3013, 0.8162, 0.007], ["Te", 0.2998, 0.8163, 0.1471], ["Mo", 0.8002, 0.4842, 0.0757], ["Te", 0.4671, 0.1511, 0.0069], ["Te", 0.4686, 0.1499, 0.1452], ["Mo", 0.9671, 0.8159, 0.0756], ["Te", 0.6334, 0.4844, 0.0061], ["Te", 0.6349, 0.4844, 0.1466], ["Mo", 0.9681, 0.3187, 0.0749], ["Te", 0.6332, 0.9811, 0.0059], ["Te", 0.6373, 0.985, 0.1462], ["O", 0.3327, 0.4674, 0.8498], ["Al", 0.1728, 0.7375, 0.8443], ["Al", 0.2999, 0.6747, 0.3109], ["Al", 0.1311, 0.5486, 0.7141], ["N", 0.3384, 0.0946, 0.5767], ["Al", 0.4026, 0.5757, 0.415], ["Al", 0.426, 0.96, 0.3294], ["O", 0.3918, 0.2225, 0.4493], ["O", 0.0701, 0.0051, 0.7586], ["N", 0.6227, 0.4921, 0.4517], ["O", 0.4357, 0.9082, 0.5785], ["O", 0.0214, 0.6122, 0.8655], ["Al", 0.3716, 0.9214, 0.4748], ["Al", 0.6017, 0.9497, 0.5714], ["O", 0.2274, 0.8448, 0.5173], ["Al", 0.6537, 0.1375, 0.3937], ["O", 0.4673, 0.6682, 0.7535], ["Al", 0.4545, 0.382, 0.4662], ["O", 0.2585, 0.5188, 0.4585], ["Al", 0.2782, 0.7794, 0.5682], ["Al", 0.3585, 0.1591, 0.3065], ["O", 0.1469, 0.6111, 0.2865], ["O", 0.7133, 0.797, 0.4501], ["O", 0.7821, 0.0462, 0.279], ["O", 0.8242, 0.4886, 0.4168], ["Al", 0.7298, 0.1843, 0.6264], ["Al", 0.0351, 0.7118, 0.6517], ["O", 0.6069, 0.5856, 0.8214], ["O", 0.9401, 0.0519, 0.6737], ["Al", 0.9838, 0.5882, 0.4226], ["O", 0.4098, 0.0886, 0.3545], ["Al", 0.6987, 0.7159, 0.8659], ["O", 0.7035, 0.0169, 0.632], ["O", 0.5044, 0.2691, 0.2759], ["Al", 0.6636, 0.0678, 0.2979], ["Al", 0.7306, 0.6398, 0.6696], ["Al", 0.5958, 0.3412, 0.6724], ["O", 0.1063, 0.4197, 0.6637], ["O", 0.2671, 0.9784, 0.4431], ["Al", 0.9924, 0.0047, 0.4022], ["Al", 0.4935, 0.4026, 0.3038], ["Al", 0.66, 0.9451, 0.7986], ["Al", 0.3268, 0.2352, 0.5666], ["O", 0.7119, 0.793, 0.3074], ["O", 0.7617, 0.4774, 0.5306], ["O", 0.4073, 0.996, 0.6719], ["O", 0.0609, 0.9533, 0.6134], ["O", 0.3057, 0.8838, 0.8653], ["Al", 0.8836, 0.2239, 0.8125], ["Al", 0.6305, 0.4785, 0.5625], ["Al", 0.7691, 0.939, 0.6715], ["O", 0.6359, 0.4377, 0.3375], ["O", 0.4725, 0.3691, 0.54], ["Al", 0.4248, 0.1056, 0.7212], ["N", 0.744, 0.7872, 0.6395], ["Al", 0.8359, 0.9513, 0.3044], ["Al", 0.2318, 0.1055, 0.4641], ["O", 0.6711, 0.6225, 0.7322], ["N", 0.8003, 0.3231, 0.8065], ["O", 0.8294, 0.3011, 0.6838], ["Al", 0.2712, 0.8456, 0.6813], ["O", 0.8014, 0.6923, 0.3743], ["O", 0.1273, 0.3274, 0.3757], ["O", 0.3431, 0.2865, 0.3312], ["Al", 0.3645, 0.5144, 0.7364], ["O", 0.5715, 0.9912, 0.3553], ["O", 0.1064, 0.9697, 0.5115], ["Al", 0.2424, 0.2875, 0.382], ["O", 0.567, 0.3693, 0.8191], ["O", 0.0642, 0.3493, 0.5188], ["O", 0.625, 0.1117, 0.5657], ["O", 0.509, 0.5322, 0.2752], ["O", 0.3703, 0.4132, 0.4175], ["O", 0.3537, 0.4462, 0.6757], ["O", 0.7022, 0.9905, 0.5132], ["Al", 0.1899, 0.9429, 0.5779], ["Al", 0.2036, 0.4818, 0.8259], ["O", 0.1726, 0.2292, 0.7045], ["Al", 0.1173, 0.2481, 0.5398], ["N", 0.4911, 0.8951, 0.7942], ["O", 0.8472, 0.8472, 0.5498], ["O", 0.3093, 0.9975, 0.7688], ["N", 0.4344, 0.2433, 0.6919], ["O", 0.9879, 0.1027, 0.5616], ["O", 0.9847, 0.9493, 0.3351], ["Al", 0.4585, 0.4451, 0.8278], ["O", 0.1258, 0.8178, 0.7089], ["Al", 0.3399, 0.302, 0.7112], ["O", 0.0394, 0.8022, 0.2924], ["O", 0.7567, 0.0813, 0.8318], ["Al", 0.548, 0.6767, 0.3013], ["O", 0.7044, 0.4204, 0.725], ["O", 0.4832, 0.6189, 0.4775], ["O", 0.5959, 0.6698, 0.9178], ["Al", 0.6691, 0.1154, 0.4942], ["Al", 0.4599, 0.1439, 0.4217], ["Al", 0.7167, 0.3856, 0.4651], ["Al", 0.9263, 0.6002, 0.5339], ["N", 0.4502, 0.7396, 0.2811], ["O", 0.9988, 0.6868, 0.4759], ["O", 0.9348, 0.0313, 0.4628], ["N", 0.5417, 0.1255, 0.8658], ["O", 0.2172, 0.4903, 0.7549], ["O", 0.5104, 0.0188, 0.2669], ["O", 0.0612, 0.5073, 0.4359], ["O", 0.5539, 0.7829, 0.5614], ["O", 0.7537, 0.1097, 0.4318], ["N", 0.1976, 0.256, 0.6025], ["O", 0.5452, 0.6587, 0.3737], ["Al", 0.4262, 0.7034, 0.513], ["Al", 0.9659, 0.7896, 0.3594], ["Al", 0.6251, 0.258, 0.8159], ["O", 0.0215, 0.5614, 0.66], ["O", 0.8949, 0.7124, 0.6693], ["O", 0.7814, 0.4115, 0.257], ["O", 0.995, 0.5001, 0.7549], ["O", 0.0348, 0.6894, 0.3706], ["O", 0.3953, 0.402, 0.7654], ["Al", 0.1232, 0.7261, 0.3119], ["O", 0.9679, 0.1892, 0.7691], ["Al", 0.0558, 0.095, 0.6233], ["O", 0.8479, 0.742, 0.8761], ["Al", 0.6834, 0.5119, 0.7802], ["O", 0.2299, 0.2219, 0.5075], ["O", 0.652, 0.6259, 0.5446], ["Al", 0.4372, 0.0031, 0.8117], ["N", 0.5187, 0.0595, 0.4585], ["O", 0.1568, 0.1293, 0.4082], ["Al", 0.6334, 0.7322, 0.7626], ["O", 0.2301, 0.0554, 0.2723], ["O", 0.0863, 0.8056, 0.8156], ["Al", 0.8288, 0.3878, 0.739], ["Al", 0.4658, 0.0722, 0.6049], ["Al", 0.1119, 0.8532, 0.4686], ["O", 0.5434, 0.1441, 0.7673], ["O", 0.0183, 0.8753, 0.4194], ["N", 0.1926, 0.808, 0.6175], ["O", 0.2725, 0.6371, 0.547], ["O", 0.647, 0.4866, 0.6325], ["O", 0.8179, 0.9519, 0.3801], ["Al", 0.1625, 0.4699, 0.4005], ["Al", 0.3765, 0.7426, 0.7725], ["O", 0.7788, 0.2886, 0.4941], ["O", 0.287, 0.8192, 0.3304], ["Al", 0.7141, 0.5303, 0.3908], ["Al", 0.9606, 0.4008, 0.6443], ["Al", 0.6642, 0.3272, 0.3013], ["Al", 0.7119, 0.7763, 0.3791], ["O", 0.9559, 0.7083, 0.5817], ["Al", 0.1971, 0.3491, 0.6566], ["O", 0.6792, 0.8165, 0.8228], ["O", 0.6988, 0.2143, 0.3272], ["Al", 0.9174, 0.3458, 0.5299], ["O", 0.0065, 0.513, 0.5358], ["Al", 0.073, 0.9571, 0.2772], ["Al", 0.1378, 0.9139, 0.7625], ["O", 0.8365, 0.5656, 0.8034], ["Al", 0.1491, 0.5212, 0.502], ["O", 0.9486, 0.9737, 0.2481], ["Al", 0.9058, 0.8109, 0.6113], ["O", 0.0377, 0.3924, 0.8407], ["Al", 0.7699, 0.9764, 0.4499], ["Al", 0.9644, 0.9794, 0.5206], ["O", 0.6059, 0.2193, 0.6388], ["Al", 0.6366, 0.6427, 0.4765], ["O", 0.7004, 0.8914, 0.7337], ["Al", 0.6872, 0.7685, 0.5734], ["O", 0.2975, 0.5879, 0.3664], ["O", 0.8774, 0.2931, 0.5934], ["O", 0.2502, 0.6547, 0.8228], ["Al", 0.9346, 0.693, 0.8423], ["O", 0.2728, 0.7133, 0.7148], ["Al", 0.0293, 0.1117, 0.7366], ["O", 0.4014, 0.798, 0.4714], ["Al", 0.9504, 0.4733, 0.8239], ["O", 0.6239, 0.2681, 0.4146], ["H", 0.7868, 0.4856, 0.2421], ["H", 0.9492, 0.0228, 0.2187], ["H", 0.4887, 0.0447, 0.2349], ["H", 0.4651, 0.7822, 0.2462], ["H", 0.5023, 0.1366, 0.8986], ["H", 0.3615, 0.8712, 0.8878], ["H", 0.6055, 0.0996, 0.8772], ["H", 0.5113, 0.6433, 0.9067]]}, "structure_after_r2scan": {"lattice_angstrom": [[12.271, 0.0, 0.0], [-6.135, 10.627, 0.0], [0.0, 0.0, 25.745]], "sites_fractional": [["Mo", 0.1167, 0.5882, 0.0753], ["Te", 0.7672, 0.2567, 0.0007], ["Te", 0.767, 0.2546, 0.1477], ["Mo", 0.252, 0.9055, 0.0749], ["Te", 0.9336, 0.5884, 0.0121], ["Te", 0.9334, 0.5874, 0.1388], ["Mo", 0.1197, 0.089, 0.0742], ["Te", 0.7713, 0.7548, 0.0031], ["Te", 0.7661, 0.755, 0.148], ["Mo", 0.2491, 0.4046, 0.0755], ["Te", 0.9357, 0.09, 0.0102], ["Te", 0.935, 0.0913, 0.1339], ["Mo", 0.4341, 0.7713, 0.0745], ["Te", 0.1021, 0.4238, 0.0014], ["Te", 0.0991, 0.4217, 0.1486], ["Mo", 0.4343, 0.2723, 0.0751], ["Te", 0.1, 0.9198, 0.0018], ["Te", 0.1032, 0.9225, 0.1478], ["Mo", 0.6162, 0.5885, 0.0749], ["Te", 0.2683, 0.2568, 0.0018], ["Te", 0.2676, 0.2554, 0.1484], ["Mo", 0.7514, 0.9054, 0.0736], ["Te", 0.4314, 0.586, 0.0124], ["Te", 0.4334, 0.5887, 0.1388], ["Mo", 0.6183, 0.0893, 0.0737], ["Te", 0.2668, 0.7543, 0.002], ["Te", 0.2684, 0.7552, 0.1481], ["Mo", 0.7501, 0.4049, 0.0749], ["Te", 0.4336, 0.0889, 0.0116], ["Te", 0.436, 0.0887, 0.1375], ["Mo", 0.9356, 0.7713, 0.0762], ["Te", 0.6003, 0.4229, 0.0017], ["Te", 0.6009, 0.4231, 0.148], ["Mo", 0.9341, 0.2745, 0.0737], ["Te", 0.6011, 0.9214, 0.0008], ["Te", 0.6027, 0.9226, 0.1466], ["O", 0.3328, 0.4741, 0.8497], ["Al", 0.1777, 0.749, 0.8457], ["Al", 0.3056, 0.684, 0.311], ["Al", 0.1367, 0.5608, 0.7151], ["N", 0.3447, 0.1057, 0.5763], ["Al", 0.4095, 0.5864, 0.4153], ["Al", 0.4341, 0.9696, 0.3286], ["O", 0.3995, 0.2339, 0.4495], ["O", 0.074, 0.0154, 0.7586], ["N", 0.63, 0.5043, 0.4513], ["O", 0.443, 0.921, 0.5787], ["O", 0.0269, 0.6254, 0.8671], ["Al", 0.3778, 0.9334, 0.4751], ["Al", 0.6086, 0.9628, 0.5709], ["O", 0.2336, 0.8571, 0.5179], ["Al", 0.6614, 0.1503, 0.3923], ["O", 0.4741, 0.6818, 0.7533], ["Al", 0.462, 0.3933, 0.4661], ["O", 0.2647, 0.5282, 0.4587], ["Al", 0.2855, 0.7912, 0.5685], ["Al", 0.3651, 0.168, 0.3055], ["O", 0.1506, 0.6179, 0.2891], ["O", 0.7197, 0.8085, 0.4501], ["O", 0.7899, 0.0565, 0.2787], ["O", 0.8316, 0.5005, 0.4171], ["Al", 0.7359, 0.1969, 0.6258], ["Al", 0.0422, 0.7234, 0.6519], ["O", 0.6115, 0.5929, 0.828], ["O", 0.9482, 0.0662, 0.6734], ["Al", 0.9908, 0.6005, 0.4234], ["O", 0.4167, 0.098, 0.3541], ["Al", 0.7025, 0.733, 0.8668], ["O", 0.7115, 0.0307, 0.6311], ["O", 0.5113, 0.2793, 0.2756], ["Al", 0.6717, 0.0797, 0.2965], ["Al", 0.7376, 0.6512, 0.6722], ["Al", 0.6026, 0.3535, 0.6734], ["O", 0.1125, 0.4306, 0.6649], ["O", 0.2741, 0.9909, 0.4434], ["Al", 0.9994, 0.017, 0.4016], ["Al", 0.5008, 0.4119, 0.304], ["Al", 0.6664, 0.9596, 0.799], ["Al", 0.3344, 0.2474, 0.5674], ["O", 0.7176, 0.8025, 0.3075], ["O", 0.7687, 0.4899, 0.531], ["O", 0.4133, 0.0076, 0.6725], ["O", 0.0678, 0.9647, 0.6138], ["O", 0.3104, 0.8959, 0.8659], ["Al", 0.8917, 0.2394, 0.8127], ["Al", 0.6378, 0.4914, 0.5634], ["Al", 0.7773, 0.9539, 0.6708], ["O", 0.6452, 0.4488, 0.3368], ["O", 0.4803, 0.3815, 0.5403], ["Al", 0.4318, 0.1171, 0.7221], ["N", 0.7503, 0.7986, 0.641], ["Al", 0.8423, 0.9601, 0.3029], ["Al", 0.2392, 0.1182, 0.4644], ["O", 0.6797, 0.6383, 0.7354], ["N", 0.8056, 0.3355, 0.8065], ["O", 0.835, 0.3143, 0.6843], ["Al", 0.2773, 0.857, 0.6819], ["O", 0.8089, 0.7039, 0.3745], ["O", 0.1361, 0.3405, 0.3748], ["O", 0.3502, 0.2951, 0.3314], ["Al", 0.3715, 0.5269, 0.7379], ["O", 0.5803, 0.0034, 0.3545], ["O", 0.1119, 0.9814, 0.5115], ["Al", 0.2498, 0.2989, 0.3814], ["O", 0.5715, 0.3781, 0.8198], ["O", 0.0713, 0.3616, 0.5194], ["O", 0.632, 0.1247, 0.5652], ["O", 0.5146, 0.5415, 0.2764], ["O", 0.3776, 0.4239, 0.4174], ["O", 0.3614, 0.4587, 0.6771], ["O", 0.7092, 0.0031, 0.5126], ["Al", 0.1966, 0.9536, 0.5779], ["Al", 0.2059, 0.4918, 0.8263], ["O", 0.1819, 0.2434, 0.7067], ["Al", 0.1254, 0.261, 0.5404], ["N", 0.497, 0.9067, 0.7955], ["O", 0.8538, 0.8601, 0.5513], ["O", 0.3152, 0.0102, 0.7699], ["N", 0.4408, 0.2542, 0.6923], ["O", 0.9958, 0.115, 0.5614], ["O", 0.9922, 0.9619, 0.3344], ["Al", 0.4621, 0.4548, 0.8303], ["O", 0.1326, 0.8308, 0.7092], ["Al", 0.3493, 0.3158, 0.7129], ["O", 0.0445, 0.8108, 0.2931], ["O", 0.7642, 0.096, 0.8314], ["Al", 0.5537, 0.6865, 0.3015], ["O", 0.7106, 0.4355, 0.7259], ["O", 0.4895, 0.6298, 0.4781], ["O", 0.6052, 0.7161, 0.919], ["Al", 0.6761, 0.1276, 0.4934], ["Al", 0.4659, 0.154, 0.4213], ["Al", 0.7229, 0.3972, 0.465], ["Al", 0.9332, 0.613, 0.5344], ["N", 0.456, 0.7497, 0.281], ["O", 0.005, 0.6997, 0.4765], ["O", 0.9409, 0.042, 0.4625], ["N", 0.544, 0.1378, 0.8672], ["O", 0.2236, 0.5028, 0.7556], ["O", 0.5176, 0.0299, 0.2663], ["O", 0.0695, 0.5207, 0.4363], ["O", 0.5613, 0.7957, 0.5615], ["O", 0.7609, 0.1221, 0.4311], ["N", 0.2047, 0.268, 0.6034], ["O", 0.5519, 0.6703, 0.3743], ["Al", 0.4333, 0.7151, 0.5131], ["Al", 0.9734, 0.8017, 0.3593], ["Al", 0.6311, 0.2686, 0.8169], ["O", 0.0285, 0.5729, 0.6602], ["O", 0.9014, 0.723, 0.6701], ["O", 0.7894, 0.4197, 0.2551], ["O", 0.0005, 0.5142, 0.7555], ["O", 0.0437, 0.703, 0.3719], ["O", 0.4071, 0.4176, 0.7663], ["Al", 0.1295, 0.7358, 0.3126], ["O", 0.9751, 0.2028, 0.7692], ["Al", 0.0633, 0.1067, 0.623], ["O", 0.8524, 0.758, 0.8757], ["Al", 0.6879, 0.5242, 0.7842], ["O", 0.238, 0.2346, 0.5081], ["O", 0.659, 0.6381, 0.5449], ["Al", 0.4426, 0.0143, 0.8129], ["N", 0.5252, 0.0704, 0.4585], ["O", 0.1634, 0.1418, 0.4086], ["Al", 0.6414, 0.7521, 0.7598], ["O", 0.235, 0.0632, 0.2723], ["O", 0.0918, 0.8171, 0.8161], ["Al", 0.8344, 0.4013, 0.7395], ["Al", 0.4717, 0.0844, 0.6053], ["Al", 0.1181, 0.8658, 0.4685], ["O", 0.5498, 0.1546, 0.7681], ["O", 0.0256, 0.8881, 0.4191], ["N", 0.1994, 0.8191, 0.6179], ["O", 0.2798, 0.6486, 0.5472], ["O", 0.6536, 0.4994, 0.6335], ["O", 0.8247, 0.9626, 0.3799], ["Al", 0.1693, 0.4818, 0.4003], ["Al", 0.382, 0.7543, 0.7738], ["O", 0.7859, 0.3009, 0.494], ["O", 0.2939, 0.8299, 0.3298], ["Al", 0.7214, 0.5416, 0.3903], ["Al", 0.9673, 0.4121, 0.6451], ["Al", 0.6723, 0.3389, 0.2995], ["Al", 0.7186, 0.7877, 0.3789], ["O", 0.9632, 0.721, 0.5823], ["Al", 0.2047, 0.361, 0.658], ["O", 0.687, 0.8297, 0.8203], ["O", 0.7062, 0.2261, 0.3263], ["Al", 0.9244, 0.3585, 0.53], ["O", 0.0132, 0.5257, 0.5354], ["Al", 0.0773, 0.9643, 0.2757], ["Al", 0.1433, 0.9253, 0.7632], ["O", 0.8422, 0.5767, 0.8063], ["Al", 0.1568, 0.5336, 0.5021], ["O", 0.9497, 0.9743, 0.2467], ["Al", 0.912, 0.8223, 0.6123], ["O", 0.0397, 0.4036, 0.8403], ["Al", 0.7766, 0.9883, 0.4491], ["Al", 0.9698, 0.9906, 0.5205], ["O", 0.6122, 0.2313, 0.6391], ["Al", 0.6433, 0.6543, 0.4767], ["O", 0.7058, 0.9093, 0.7322], ["Al", 0.6934, 0.7799, 0.5745], ["O", 0.3056, 0.6003, 0.3673], ["O", 0.884, 0.3063, 0.5937], ["O", 0.2546, 0.666, 0.8235], ["Al", 0.9403, 0.7069, 0.8442], ["O", 0.2785, 0.7251, 0.7159], ["Al", 0.0367, 0.125, 0.737], ["O", 0.4052, 0.8083, 0.4719], ["Al", 0.9527, 0.4876, 0.8247], ["O", 0.631, 0.2791, 0.4148], ["H", 0.8102, 0.5008, 0.2418], ["H", 0.9462, 0.0177, 0.2156], ["H", 0.4915, 0.0455, 0.2328], ["H", 0.4694, 0.787, 0.2449], ["H", 0.501, 0.1502, 0.8985], ["H", 0.3648, 0.8842, 0.8897], ["H", 0.6049, 0.1107, 0.8811], ["H", 0.5206, 0.6916, 0.9085]]}, "definitions": "The barrier for holes is the channel's valence edge less the insulator's, and that for electrons is the insulator's conduction edge less the channel's. By our own rule, the glass's valence edge passes over one filled level for every 20 anions, which in oxides usually puts it 0.2 to 0.7 eV under the highest, and with nitrogen can put it further. Its conduction edge passes over up to as many empty levels that are spread over fewer than ten atoms.", "run_times": ["r²SCAN and HSE06 on the channel in our DFT code, 2 runs (3 to 12 atoms): 17 to 235 s each on 16 vCPUs (AMD EPYC, Intel Xeon).", "melt, quench and vibrations of the glass with PET-MAD, 6 runs (124 atoms): 1,336 to 3,092 s each on 4 vCPUs (AMD EPYC, Intel Xeon).", "r²SCAN relaxation of the glass in our DFT code, 6 runs (124 atoms): 96 to 401 s each on 16 vCPUs (AMD EPYC, Intel Xeon).", "levels of the glass in our DFT code, once with HSE06 and twice with dielectric-dependent PBE0, 6 runs (124 atoms): 102 to 258 s each on 16 vCPUs (AMD EPYC, Intel Xeon).", "melt and quench of the film with PET-MAD, 16 runs (184 atoms): 1,417 to 3,741 s each on 4 vCPUs (AMD EPYC, Intel Xeon).", "relaxation of the sheet on the film with PET-MAD and D3, 16 runs (220 atoms): 373 to 1,086 s each on 4 vCPUs (AMD EPYC, Intel Xeon).", "r²SCAN+rVV10 relaxation of the stack in our DFT code, 16 runs (220 atoms): 95 to 338 s each on 16 vCPUs (AMD EPYC, Intel Xeon)."]}